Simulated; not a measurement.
{"formula": "Sc3Zn2Al2", "space_group": "C2/m", "property": "electric field gradients and quadrupole couplings", "method": {"name": "r²SCAN", "program": "dft", "known_error": "In our tests on 74 crystals, 83 quadrupole couplings of various elements lay typically 10% from the measured ones, and within 25% four times in five, though small ones can be far off."}, "notes": ["The gradients are for atoms at rest. Vzz is the tensor's principal value of largest size. A coupling is the size of eQVzz/h, for the isotope's tabulated quadrupole moment Q (Stone, IAEA, INDC(NDS)-0833, 2021). A site's number counts its element's sites in the structure's order."], "caution": "Some of these results are doubtful; see the notes after them.", "structure": {"cell": {"a": 9.608, "b": 4.508, "c": 5.92, "beta": 94.91}, "sites": [["Sc", "2a", 0, 0, 0], ["Sc", "4i", 0.3787, 0, 0.2945], ["Zn", "4i", 0.1157, 0, 0.4378], ["Al", "4i", 0.3147, 0, 0.7972]], "relaxed_in": "r²SCAN", "starting_structure": "a calculated one from the Alexandria database"}, "values": {"sites": {"Sc1": {"Vzz_1e21_V_per_m2": -2.17, "asymmetry": 0.81, "isotope": "45Sc", "quadrupole_coupling_size_MHz": 11.5, "highest_NQR_line_MHz": 2.3}, "Sc2": {"Vzz_1e21_V_per_m2": -1.05, "asymmetry": 0.06, "isotope": "45Sc", "quadrupole_coupling_size_MHz": 5.59, "highest_NQR_line_MHz": 1.2}, "Zn": {"Vzz_1e21_V_per_m2": -1.59, "asymmetry": 0.52, "isotope": "67Zn", "quadrupole_coupling_size_MHz": 4.69, "highest_NQR_line_MHz": 1.34}, "Al": {"Vzz_1e21_V_per_m2": -0.98, "asymmetry": 0.5, "Vzz_axis": "at 18° to its shortest bond (to Zn)", "isotope": "27Al", "quadrupole_coupling_size_MHz": 3.48, "highest_NQR_line_MHz": 1.0}}}, "ground_state": {"method": "r²SCAN", "program": "dft", "energy_above_hull_meV_per_atom": 68, "magnetic_order": "none"}, "notes_on_the_results": {"notes": ["By Löwdin's projections, Al's p orbital along the axis of Vzz holds 1.03 electrons, and the two across it 0.95 each on average. These counts move charge from anions to cations, so they compare only between sites with like neighbours, and to about 0.03 electron. In our tests an imbalance of under 0.2 electron followed the gradient poorly.", "At Sc1, Sc2 and Zn, a coarser mesh of k-points may change the gradient by up to a quarter, or by 0.04 × 10²¹ V/m² where it is small.", "Where the asymmetry is near 1, Vzz's sign and axis say little."]}, "run_times": {"this_property": ["r²SCAN single point with electric field gradients, 2 runs (7 atoms): 16 s (1,620 k-points) and 29 s (3,240 k-points) on 16 vCPUs.", "r²SCAN single point (7 atoms, 756 k-points): 8 s on 16 vCPUs (AMD EPYC).", "Together these used 14 vCPU-minutes."]}}